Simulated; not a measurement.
{"formula": "Bi3FeMo2O12", "space_group": "C2/c", "property": "dielectric response", "method": {"name": "r²SCAN+U (U = 2.5 eV on Fe and 2.7 eV on Mo) finite displacements for the vibrations and the Born charges, by forces and Berry phases, and HSE06 perturbation theory for the electronic permittivity, at 0 K, in its magnetic order and averaged over that order's domains", "program": "dft", "known_error": "In our tests of this method on magnetic insulators in which HSE06 gave a value, most of them with a U, the electronic permittivity was typically 5% from the measured one (12 crystals, whose mean errors reached 10%), and the static one typically 7% (15, many measured at room temperature, whose mean errors reached 21%)."}, "notes": ["Perturbation theory here doesn't take r²SCAN with spin, so the electronic permittivity is HSE06's, on the same structure.", "The indices and the reflectance, at normal incidence, hold well below the gap and above the vibrations, and the polarisability is by Clausius and Mossotti's relation. A single permittivity is a mean over directions, and the single index and the reflectance follow from the mean electronic permittivity. The principal indices are listed lowest first, and the birefringence is their spread.", "Tensors have x along a and y in the plane of a and b, and a Born tensor is that of the atom at its site's listed position, with a row for each direction of the field. An element's sites are numbered in the structure's order.", "The listed frequencies are harmonic, at Γ and transverse, with each degenerate set given once. Stability away from Γ wasn't calculated.", "The values leave out spin–orbit coupling.", "The remaining notes are on the crystal's structure and ground state.", "In our tests on oxides, the gap in r²SCAN with a U missed measured ones by 0.5 eV on average, and was about as often too wide as too narrow.", "With spin–orbit coupling a gap in r²SCAN+U is usually too narrow, so it needn't be nearer the real one than the gap without.", "r²SCAN+U can choose the wrong magnetic order, or give one to a crystal that really has none."], "caution": "The crystal's structure or ground state is in some doubt; see the notes after the results.", "structure": {"cell": {"a": 16.95, "b": 11.656, "c": 5.283, "beta": 107.41}, "sites": [["Bi", "4e", 0, 0.1537, 0.25], ["Bi", "8f", 0.1515, 0.3873, 0.4071], ["Fe", "4e", 0, 0.6198, 0.25], ["Mo", "8f", 0.1684, 0.1275, 0.924], ["O", "8f", 0.0497, 0.2953, 0.5277], ["O", "8f", 0.0876, 0.4583, 0.0056], ["O", "8f", 0.092, 0.0464, 0.6963], ["O", "8f", 0.1153, 0.2089, 0.1178], ["O", "8f", 0.2171, 0.2123, 0.74], ["O", "8f", 0.2464, 0.0415, 0.1423]], "relaxed_in": "r²SCAN+U (U = 2.5 eV on Fe and 2.7 eV on Mo)", "starting_structure": "a calculated one from the Materials Project"}, "values": {"static_permittivity": 26.3, "electronic_permittivity": 5.1, "ionic_permittivity": 21.2, "refractive_index": 2.26, "principal_refractive_indices": [2.198, 2.283, 2.295], "birefringence": 0.097, "reflectance_below_the_gap": 0.149, "electronic_polarisability_Å3_per_formula_unit": 34.3, "static_permittivity_tensor": [[26.7, 0, 2.2], [0, 26.2, 0], [2.2, 0, 26.1]], "electronic_permittivity_tensor": [[5.21, 0, 0], [0, 4.83, 0], [0, 0, 5.27]], "born_charges_e": [{"site": "Bi1", "mean": 5.09, "tensor": [[5.57, 0, 0.2], [0, 4.88, 0], [0.06, 0, 4.83]]}, {"site": "Bi2", "mean": 4.96, "tensor": [[4.76, 0.17, -0.34], [0.08, 5.17, -0.46], [0.13, 0.16, 4.96]]}, {"site": "Fe", "mean": 3.47, "tensor": [[3.69, 0, 0.04], [0, 2.62, 0], [-0.2, 0, 4.12]]}, {"site": "Mo", "mean": 5.36, "tensor": [[5.65, -0.36, 0.05], [-0.39, 4.99, -0.01], [-0.21, -0.14, 5.45]]}, {"site": "O1", "mean": -2.6, "tensor": [[-2.85, -0.38, 0.63], [-0.32, -2.61, -0.72], [0.65, -1.02, -2.33]]}, {"site": "O2", "mean": -2.6, "tensor": [[-1.95, -0.75, -0.54], [-0.74, -2.48, 0.26], [-0.58, 0.46, -3.36]]}, {"site": "O3", "mean": -2.15, "tensor": [[-1.76, -0.76, -1.15], [-0.6, -2.1, -0.55], [-1.19, -0.75, -2.58]]}, {"site": "O4", "mean": -2.73, "tensor": [[-3.73, 0.87, 1.72], [1.0, -2.33, -1.16], [1.53, -1.02, -2.14]]}, {"site": "O5", "mean": -2.09, "tensor": [[-2.38, -0.82, 0.87], [-0.65, -2.11, 0.8], [0.97, 1.02, -1.79]]}, {"site": "O6", "mean": -2.45, "tensor": [[-2.38, 1.3, -1.36], [1.19, -2.28, 0.91], [-1.24, 0.86, -2.69]]}], "infrared_active_frequencies_cm-1": [65, 73, 74, 76, 77, 86, 88, 104, 113, 113, 120, 126, 129, 148, 156, 160, 184, 184, 194, 198, 219, 226, 231, 250, 253, 291, 299, 300, 314, 335, 342, 357, 363, 386, 389, 400, 408, 440, 498, 523, 533, 547, 633, 720, 747, 775, 792, 807, 819, 895, 899], "permittivity_that_each_adds": [0.42, 0.26, 0.3, 3.83, 3.91, 0.29, 0.22, 0.83, 0.22, 2.73, 0.01, 0.42, 0.44, 0.95, 0.0, 0.47, 0.15, 0.2, 0.0, 0.35, 0.69, 0.02, 0.18, 0.25, 0.03, 0.01, 0.27, 0.22, 0.29, 0.02, 0.0, 0.01, 0.02, 0.08, 0.0, 0.46, 0.23, 0.28, 0.17, 0.35, 0.15, 0.46, 0.0, 0.44, 0.09, 0.03, 0.14, 0.29, 0.02, 0.02, 0.0], "other_optical_frequencies_cm-1": [48, 58, 66, 67, 78, 80, 84, 91, 97, 99, 104, 112, 121, 128, 130, 141, 164, 172, 182, 196, 201, 205, 210, 224, 234, 259, 285, 290, 299, 306, 317, 329, 353, 359, 362, 374, 385, 394, 402, 406, 425, 481, 524, 530, 549, 640, 693, 729, 770, 784, 836, 875, 887, 892], "highest_polar_longitudinal_frequency_cm-1": 909}, "ground_state": {"method": "r²SCAN+U", "program": "dft", "energy_above_hull_meV_per_atom": 0, "magnetic_order": "antiferromagnetic"}, "notes_on_the_results": {"notes": ["Of the 21.2 that the ions add to the mean permittivity, 3.91 comes from the vibration at 77 cm⁻¹ (kinetic energy 42% Mo, 37% O and 20% Bi), 3.83 from that at 76 cm⁻¹ (40% Bi, 29% Mo and 29% O) and 2.73 from that at 113 cm⁻¹ (44% O, 32% Bi and 24% Mo). The lowest vibration that adds 0.1 or more is at 65 cm⁻¹ (73% Bi, 14% Mo and 11% O), and adds 0.42. The polar vibrations' mean frequency, weighted by what each adds and taken over inverse squares, is 101 cm⁻¹.", "The lowest optical vibration's kinetic energy is 89% Bi, and the highest one's 97% O.", "The structure's symmetry forbids piezoelectricity.", "A comparison in PBEsol, with a U of 3.5 eV on Fe and 4.38 eV on Mo, on the crystal relaxed again, gave no result. One of its runs stopped before its end. That relaxation, and any run in PBEsol with phonons or Berry phases, count in this record's times, but not in its values.", "The remaining notes are on the crystal's structure and ground state.", "The ground state's band edges weren't searched for again with spin–orbit coupling, so its gap with that may be too wide."]}, "run_times": {"this_property": ["r²SCAN+U finite-difference Γ-point phonons with their ground state (72 atoms, 3×3×3 k-mesh, spin-polarised): 8.9 h on 16 vCPUs (AMD EPYC).", "r²SCAN+U single point with Berry-phase polarisation, 109 runs (72 atoms, 3×3×3 k-mesh, spin-polarised): 12 to 57 min each on 16 vCPUs, summing to 38 h.", "HSE06 single point (72 atoms, 8 k-points, spin-polarised): 3.6 min on 16 vCPUs (AMD EPYC).", "HSE06 DFPT permittivity and Born charges with their ground state (72 atoms, 8 k-points, spin-polarised): 13 h on 32 vCPUs (Intel Xeon).", "PBEsol+U single point, 2 runs (72 atoms, spin-polarised): 43 s (18 k-points) and 71 s (48 k-points) on 16 vCPUs (AMD EPYC).", "PBEsol+U relaxation (72 atoms, 18 k-points, spin-polarised, 7 steps): 1.9 min on 16 vCPUs (AMD EPYC).", "PBEsol+U single point with band energies, 3 runs (72 atoms, 48 k-points, spin-polarised): from 91 s (bands at 23 k-points) to 2.2 min (bands at 37 k-points) on 16 vCPUs (AMD EPYC), summing to 5.6 min.", "PBEsol+U DFPT Γ-point phonons, permittivity and Born charges with their ground state, unfinished (72 atoms, 3×3×3 k-mesh, spin-polarised): 13 h on 32 vCPUs (AMD EPYC).", "Together these used 1572 vCPU-hours."]}}